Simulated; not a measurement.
{"formula": "Mg2Te2O7", "space_group": "Cm", "property": "point defect", "of": {"defect": "Te vacancy", "site_is_one_of": [["Te", "2a", 0.2654, 0, 0.567], ["Te", "2a", 0.7218, 0, 0.371]]}, "method": {"name": "DD-RSH-CAM supercell at one k-point, with the atoms held where r²SCAN left them after a search in PBEsol, and corrected for its size", "program": "VASP 6.6.1, with our DFT code for the band gap and the permittivities, and pydefect 0.10.1 for the correction", "known_error": "Seven anion vacancies' levels were 0.2 eV from measured ones on average."}, "notes": ["Charges from +2 to −2 were calculated, in a supercell of 66 atoms whose images lie 9.7 Å apart. There, at one mean-value k-point, away from Γ, VASP relaxed 17 defect structures with PBEsol, and then, with r²SCAN, the best at each charge that the defect held. A relaxation stops, often at its first step in the second functional, once it is predicted to gain under 4 meV more in the first or 8 meV in the second, and that gain is counted. One that runs out of steps may have up to 50 meV left. The size correction (after Kumagai and Oba) uses a static permittivity of 6.9 to 15.8 by axis.", "Only the nearest neighbours are listed, so longer bonds may be left out.", "The remaining notes are on the crystal's structure and ground state.", "The gap in r²SCAN is typically 20 to 30% too narrow, by our tests."], "caution": "Some of these results are doubtful; see the notes after them.", "values": {"host_band_gap_eV": 6.15, "stable_charges": [2, 1, -1, -2], "transition_levels": [{"charges": "+2/+1", "above_valence_band_eV": 0.37, "below_conduction_band_eV": 5.78}, {"charges": "+1/-1", "above_valence_band_eV": 3.05, "below_conduction_band_eV": 3.11}, {"charges": "-1/-2", "above_valence_band_eV": 3.7, "below_conduction_band_eV": 2.45}]}, "structure": {"cell": {"a": 6.773, "b": 8.132, "c": 5.298, "beta": 96.07}, "sites": [["Mg", "4b", 0, 0.1984, 0], ["Te", "2a", 0.2654, 0, 0.567], ["Te", "2a", 0.7218, 0, 0.371], ["O", "2a", 0.0524, 0, 0.3054], ["O", "2a", 0.0801, 0, 0.8094], ["O", "2a", 0.4293, 0, 0.2801], ["O", "4b", 0.2349, 0.3285, 0.1356], ["O", "4b", 0.386, 0.1922, 0.6793]], "relaxed_in": "r²SCAN", "starting_structure": "a calculated one from the Alexandria database"}, "ground_state": {"method": "r²SCAN", "program": "our DFT code", "energy_above_hull_meV_per_atom": 59, "magnetic_order": "none"}, "notes_on_the_results": {"notes": ["VASP then ran DD-RSH-CAM on five of the defect's structures and on the perfect cell, with the atoms held. Those are the states that were stable in r²SCAN or might become so, and the hybrid hasn't tested any other charge. The valence-band top is the perfect cell's highest level, moved by r²SCAN's step from its k-point to the true top, and the gap of 6.2 eV is DD-RSH-CAM's by our DFT code. These values leave out spin–orbit coupling, which hardly changes the ground state's gap. DD-RSH-CAM's share of exact exchange falls from 100% at short range to 29% at long range, which is the inverse of the crystal's electronic permittivity, and is half way between at 0.3 Å.", "As the Fermi level rises through the gap, the defect's charge goes from +2 to +1, then −1, then −2. (+2/+1) lies 0.37 eV above the valence-band top and 5.78 eV below the conduction-band bottom. (+1/−1) lies 3.05 eV above the valence-band top and 3.11 eV below the conduction-band bottom. It takes more than one electron at once (negative U), and there the charge 0 lies 0.46 eV higher. (−1/−2) lies 3.70 eV above the valence-band top and 2.45 eV below the conduction-band bottom.", "Counting from the valence-band top, the study from r²SCAN's energies, in HSE06's gap of 4.5 eV, has (+1/−1) at 1.96 eV; (−1/−2) at 2.63 eV. That puts (+1/−1) 2.53 eV and (−1/−2) 1.86 eV below HSE06's conduction-band bottom.", "At a charge of −1, with one unpaired electron and 96% of the atoms' spin on two O, one O atom nearby moves 1.0 Å, and then has 1 O at 1.35 Å, while one other O atom moves 0.9 Å. At a charge of +1, with one unpaired electron and 83% of the atoms' spin on two O, one O atom nearby moves 1.4 Å towards the site, and then has 2 O at 1.36 Å, while one other O atom moves 0.8 Å towards the site. At a charge of −2, one O atom nearby moves 1.4 Å away from the site, and then has 1 O at 1.50 Å, while 2 other O atoms move 0.7 to 1.2 Å, and 4 atoms have between them formed 1 O–O bond of 1.50 Å and 1 O–Te bond of 1.94 Å. At a charge of +2, one O atom nearby moves 2.1 Å, into the empty site, and then has 2 O at 1.31 to 1.42 Å, while one other O atom moves 1.4 Å towards the site.", "At a charge of +1, DD-RSH-CAM leaves a force of 3.2 eV/Å, net of any in the perfect cell, on an atom, so that state might gain up to some tenths of an eV by relaxing.", "At a charge of +2, +1 and 0 at least one starting structure didn't settle, or rearranged the whole cell, and is left out. It didn't settle on every site, so a lower one may have been missed.", "In the study in r²SCAN, the last hole at a charge of +2 is bound hardly more deeply, if at all, than one that traps itself in the perfect crystal, which gains 0.82 eV with its self-interaction avoided. So it may belong or pass to the host, and that charge may not be stable. In our tests on nine oxides of Zn, Cd or main-group metals, DD-RSH-CAM's gap was always wider than the measured one, by 0.7 eV on average. So this gap may be too wide, and levels may lie nearer one edge or both than is given."]}, "run_times": {"this_property": ["Our DFT code, r²SCAN DFPT permittivity and Born charges with their ground state (11 atoms, 75 k-points, further k-points of its own for the field's response): 13 s on 16 vCPUs (Intel Xeon).", "Our DFT code, RPA@r²SCAN dielectric matrix at one q-point with its ground state (11 atoms, 3 k-points, 1,302 empty bands, 150 eV screening cutoff): 15 s on 16 vCPUs (Intel Xeon).", "Our DFT code, DD-RSH-CAM single point (11 atoms, 42 k-points): 38 s on 16 vCPUs (Intel Xeon).", "Our DFT code, DD-RSH-CAM's screened stand-in single point with band energies (11 atoms, 42 k-points, bands at 1 k-point): 55 s on 16 vCPUs (Intel Xeon).", "Our DFT code, r²SCAN single point (11 atoms, 75 k-points): 12 s on 4 vCPUs (Intel Xeon).", "Our DFT code, HSE06 single point with band energies (11 atoms, 42 k-points, bands at 1 k-point): 25 s on 16 vCPUs (AMD EPYC).", "Our DFT code, r²SCAN single point with band energies (11 atoms, 144 k-points, bands at 4 k-points): 15 s on 4 vCPUs (Intel Xeon).", "Our DFT code, r²SCAN DFPT Γ-point phonons, permittivity and Born charges with their ground state (11 atoms, 75 k-points, further k-points of its own for the field's response): 18 s on 16 vCPUs (AMD EPYC).", "pydefect, finite-size charge corrections, 20 runs: 2 to 3 s each on 4 vCPUs, summing to 42 s.", "Its runs, timed or not, include those on the perfect crystal, and the semilocal search for the defect's structures."]}}